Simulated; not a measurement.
{"formula": "Zr2NiSb2", "space_group": "P6_3/mmc", "property": "orbital make-up of the electronic states", "method": {"name": "r²SCAN, with Löwdin's projections of the states", "program": "our DFT code", "known_error": "In our tests on 61 crystals, our DFT code and VASP agreed within 0.05 eV on a centre and 1 point on a share nine times in ten, but another choice of orbitals often changes a share by 10 to 60% of itself, and typically moves a centre by 0.1 eV, or by 0.3 for an early metal's d and 0.7 for a metal's p."}, "notes": ["Our DFT code projects the states on free atoms' orbitals, made orthogonal by Löwdin's method, and our own script averages over energy, so counts and shares are approximate.", "A shell's centre is the mean energy of the middle 80% of its filled states, over all its element's atoms, and its marks are the means around their 10% and 90% points. Its count includes its share of the bonds, so a formally empty shell has one too.", "Energies are from the Fermi level, and states are counted down to −12 eV, or −17 for Zr 4d, Sb 5s and Sb 5p. A shell may have gaps between its marks, so its centre is a mean and needn't be a level. Weight in a distant band can pull a mark far out, and the centre too.", "Densities of states are of both spins, and are converged to about 5%, except beside narrow peaks and in dips. Those at the Fermi level are averaged over about 0.1 eV, so beside a steep edge they take in its tail.", "The rest of the states lies in shells that aren't named, such as most elements' outer s, or in no orbital, as between the atoms. Most metals' empty p shells aren't projected on, so their neighbours' counts and shares take in part of that weight.", "These states are calculated without spin–orbit coupling, which would split Sb 5p."], "values": {"filled_shells": {"Zr 4d": {"electrons_per_atom": 3.2, "centre_eV": -2.75, "lower_mark_eV": -6.9, "upper_mark_eV": -0.6}, "Ni 3d": {"electrons_per_atom": 9.0, "centre_eV": -2.23, "lower_mark_eV": -3.9, "upper_mark_eV": -1.1}, "Sb 5s": {"electrons_per_atom": 1.5, "centre_eV": -10.69, "lower_mark_eV": -11.6, "upper_mark_eV": -8.8}, "Sb 5p": {"electrons_per_atom": 3.7, "centre_eV": -4.08, "lower_mark_eV": -5.9, "upper_mark_eV": -2.0}}, "states_at_the_fermi_level_per_eV_per_atom": 0.22, "mean_states_per_eV_per_atom_in_ranges_from_the_fermi_level": {"−1.5 to 0 eV": 0.59, "−0.3 to 0 eV": 0.15, "0 to 0.3 eV": 0.45, "0 to 1.5 eV": 0.87}, "shares_at_the_fermi_level_percent": {"Zr 4d": 75, "Ni 3d": 12, "Sb 5p": 6, "Sb 5s": 1, "the rest": 6}, "states_at_the_fermi_level_per_eV_per_atom_of_its_element": {"Zr 4d": 0.41, "Ni 3d": 0.14, "Sb 5s": 0.005, "Sb 5p": 0.033}}, "structure": {"cell": {"a": 4.233, "c": 13.369}, "sites": [["Zr", "4f", "1/3", "2/3", 0.617], ["Ni", "2b", 0, 0, 0.25], ["Sb", "2a", 0, 0, 0], ["Sb", "2c", "1/3", "2/3", 0.25]], "relaxed_in": "r²SCAN", "starting_structure": "a calculated one from the Alexandria database"}, "ground_state": {"method": "r²SCAN", "program": "our DFT code", "energy_above_hull_meV_per_atom": 78, "magnetic_order": "none"}, "notes_on_the_results": {"notes": ["Within 1.5 eV of the Fermi level the density of states, per eV and atom and averaged over about 0.1 eV, is highest (1.57) at +1.35 eV. Within 1.5 eV of the Fermi level it is lowest (0.15) at −0.15 eV."]}, "run_times": {"this_property": ["Our DFT code, r²SCAN single point with density of states (10 atoms, 300 k-points, 1,620-point k-mesh for the density of states): 18 s on 16 vCPUs (AMD EPYC)."]}}